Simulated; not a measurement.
{"formula": "Ga2S3", "space_group": "P2_1/c", "property": "electric field gradients and quadrupole couplings", "method": {"name": "r²SCAN", "program": "dft", "known_error": "In our tests on 74 crystals, 83 quadrupole couplings of various elements lay typically 10% from the measured ones, and within 25% four times in five, though small ones can be far off."}, "notes": ["The gradients are for atoms at rest. Vzz is the tensor's principal value of largest size. A coupling is the size of eQVzz/h, for the isotope's tabulated quadrupole moment Q (Stone, IAEA, INDC(NDS)-0833, 2021). A site's number counts its element's sites in the structure's order.", "The remaining notes are on the crystal's structure and ground state.", "The gap in r²SCAN is typically 20 to 30% too narrow, by our tests."], "caution": "The crystal's structure or ground state is in some doubt; see the notes after the results.", "values": {"sites": {"Ga1": {"Vzz_1e21_V_per_m2": -6.65, "asymmetry": 0.7, "Vzz_axis": "towards a neighbouring S", "isotope": "69Ga", "quadrupole_coupling_size_MHz": 27.5, "highest_NQR_line_MHz": 14.8}, "Ga2": {"Vzz_1e21_V_per_m2": -6.72, "asymmetry": 0.74, "Vzz_axis": "towards a neighbouring S", "isotope": "69Ga", "quadrupole_coupling_size_MHz": 27.8, "highest_NQR_line_MHz": 15.1}, "S1": {"Vzz_1e21_V_per_m2": -6.59, "asymmetry": 0.78, "isotope": "33S", "quadrupole_coupling_size_MHz": 11.1, "highest_NQR_line_MHz": 6.06}, "S2": {"Vzz_1e21_V_per_m2": -14.5, "asymmetry": 0.65, "isotope": "33S", "quadrupole_coupling_size_MHz": 24.3, "highest_NQR_line_MHz": 12.9}, "S3": {"Vzz_1e21_V_per_m2": -6.63, "asymmetry": 0.65, "isotope": "33S", "quadrupole_coupling_size_MHz": 11.1, "highest_NQR_line_MHz": 5.95}}}, "structure": {"cell": {"a": 6.409, "b": 7.224, "c": 11.891, "beta": 121.37}, "sites": [["Ga", "4e", 0.0171, 0.1963, 0.4475], ["Ga", "4e", 0.2999, 0.5692, 0.8607], ["S", "4e", 0.0671, 0.1053, 0.6462], ["S", "4e", 0.2559, 0.5845, 0.6636], ["S", "4e", 0.3918, 0.2274, 0.4616]], "relaxed_in": "r²SCAN", "starting_structure": "a calculated one from the Alexandria database"}, "ground_state": {"method": "r²SCAN", "program": "dft", "energy_above_hull_meV_per_atom": 58, "magnetic_order": "none"}, "notes_on_the_results": {"notes": ["By Löwdin's projections, Ga1's p orbital along the axis of Vzz holds 0.58 electrons, and the two across it 0.52 each on average; Ga2's p orbital along the axis of Vzz holds 0.58 electrons, and the two across it 0.52 each on average. These counts move charge from anions to cations, so they compare only between sites with like neighbours, and to about 0.03 electron. In our tests an imbalance of under 0.2 electron followed the gradient poorly.", "The remaining notes are on the crystal's structure and ground state.", "The crystal lies 58 meV per atom above another structure of this formula, a measured one (COD 8101056) in space group Cc."]}, "run_times": {"this_property": ["r²SCAN single point with electric field gradients (20 atoms, 90 k-points): 10 s on 16 vCPUs (AMD EPYC).", "r²SCAN single point (20 atoms, 90 k-points): 15 s on 16 vCPUs (AMD EPYC).", "Together these used 6.7 vCPU-minutes."]}}